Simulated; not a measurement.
{"formula": "LaMgIr", "space_group": "P-62m", "property": "electric field gradients and quadrupole couplings", "method": {"name": "r²SCAN", "program": "dft", "known_error": "In our tests on 74 crystals, 83 quadrupole couplings of various elements lay typically 10% from the measured ones, and within 25% four times in five, though small ones can be far off."}, "notes": ["Spin–orbit coupling is left out, which can move the gradients at and beside Ir. In our tests it moved some heavy elements' by next to nothing, and Bi's in Bi₂Se₃ by over half."], "caution": "Some of these results are doubtful; see the notes after them.", "values": {"sites": null}, "structure": {"cell": {"a": 7.462, "c": 4.191}, "sites": [["La", "3f", 0.4146, 0, 0], ["Mg", "3g", 0.764, 0, 0.5], ["Ir", "1a", 0, 0, 0], ["Ir", "2d", "1/3", "2/3", 0.5]], "relaxed_in": "r²SCAN", "starting_structure": "a calculated one from the Open Quantum Materials Database"}, "ground_state": {"method": "r²SCAN", "program": "dft", "energy_above_hull_meV_per_atom": 11, "magnetic_order": "none"}, "notes_on_the_results": {"notes": ["The gradients are for atoms at rest. Vzz is the tensor's principal value of largest size, in 10²¹ V/m², and η its asymmetry. C_Q is the size of eQVzz/h, for ¹⁹¹Ir, which has spin 3/2 and Q = +816 mb (Stone, IAEA, INDC(NDS)-0833, 2021). A site's number counts its element's sites in the structure's order. None is given as a value, since a gradient at Ir didn't settle.", "The gradient at Ir1 didn't settle, since its Vzz of about −1.16 changes by 0.61 on a coarser mesh of k-points.", "At Ir2, Vzz = +17.9 along c and η = 0, so ¹⁹¹Ir has C_Q = 352 MHz and its NQR line at 176 MHz.", "By Löwdin's projections, Ir2's d orbitals hold 8.32 electrons, and dxy + dx²−y² − (dxz + dyz)/2 − dz² is +0.02, with z along the axis of Vzz. These counts move charge from anions to cations, so they compare only between sites with like neighbours, and to about 0.03 electron. A positive imbalance makes Vzz more positive, but uneven p orbitals, which aren't counted, often outweigh it.", "Vzz at other sites: La −3.72, Mg +0.82 (with η = 0.88, so of unsure sign).", "At another element's site that isn't called unsure, a coarser mesh of k-points may change the gradient by up to a quarter, or by 0.04 × 10²¹ V/m² where it is small.", "The remaining notes are on the crystal's structure and ground state.", "The crystal lies 11 meV per atom above another structure of this formula, one built by analogy with a form of LaMgRh, in space group Pnma."]}, "run_times": {"this_property": ["r²SCAN single point with electric field gradients (9 atoms, 2,420 k-points, 800 eV cutoff): 94 s on 16 vCPUs (Intel Xeon).", "r²SCAN single point with electric field gradients (9 atoms, 1,215 k-points, 800 eV cutoff): 3.1 min on 4 vCPUs (Intel Xeon).", "r²SCAN single point (9 atoms, 588 k-points): 52 s on 4 vCPUs (Intel Xeon).", "Together these used 41 vCPU-minutes."]}}